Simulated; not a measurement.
{"formula": "CsPaS3", "space_group": "Pm-3m", "property": "relaxed structure and formation energy", "method": {"name": "r²SCAN+rVV10", "program": "dft", "known_error": "On compounds of Pa to Cm in our tests, with or without rVV10, it missed over 50 measured formation enthalpies by 0.07 to 0.08 eV per atom and 147 volumes by 2.2% on average. Its competing phases and elements may have used any of our builds. Put on one zero, their energies agreed within 0.13 meV per atom in nine of ten, but about one magnetic run in fifty ended in another state."}, "notes": ["A learned potential took the relaxation's first steps, and DFT finished it. No distortion of lower symmetry was looked for, except any that an order of spins or orbitals brings, so the crystal may be unstable against one.", "The values with spin–orbit coupling rest on a further run, with no atom moved. All the others leave it out. With Pa to Cm we haven't tested the coupling's effect on the formation energy against measurement, and it can differ much between functionals and between programs.", "The hull is built from a list of measured and predicted phases of these elements, in the same method. Most of those were relaxed by a learned potential and then loosely by DFT, which in a few left the potential's cell as it was.", "In our tests the cohesive energies of Th to Cm missed by up to 1 eV per atom.", "The formation energy is relative to bcc Cs, tetragonal Pa and orthorhombic S₈.", "Our list of phases has no other structure of this formula, so none was compared.", "Few compounds of Pa have been made, so a missing competing phase is likelier than usual.", "Protactinium has no stable isotope, so this crystal is radioactive.", "The gap in r²SCAN+rVV10 is typically 20 to 30% too narrow, by our tests.", "With spin–orbit coupling a gap in r²SCAN+rVV10 is usually too narrow, so it needn't be nearer the real one than the gap without."], "structure": {"cell": {"a": 5.267}, "sites": [["Cs", "1a", 0, 0, 0], ["Pa", "1b", 0.5, 0.5, 0.5], ["S", "3c", 0, 0.5, 0.5]], "relaxed_in": "r²SCAN+rVV10", "before_relaxation": {"source": "a calculated one from the Alexandria database", "space_group": "Pm-3m", "cell": {"a": 5.306}, "sites": [["Cs", "1a", 0, 0, 0], ["Pa", "1b", 0.5, 0.5, 0.5], ["S", "3c", 0, 0.5, 0.5]]}}, "values": {"formation_energy_eV_per_atom": -1.846, "energy_above_hull_meV_per_atom": 0, "cohesive_energy_eV_per_atom": 5.22, "band_gap_eV": 1.46, "gap_is_direct": true, "least_direct_gap_eV": 1.46, "density_g_per_cm3": 5.23, "volume_Å3_per_atom": 29.22, "magnetic_order": "none", "formation_energy_with_spin_orbit_eV_per_atom": -1.856, "band_gap_with_spin_orbit_eV": 1.18, "least_direct_gap_with_spin_orbit_eV": 1.18, "dimensions_of_bonding": 3, "is_polar": false, "nearest_neighbours_Å": {"Pa–S": 2.63, "Cs–S": 3.72}, "neighbours": {"Cs": "12 S at 3.72 Å [CsS₁₂ cuboctahedron]", "Pa": "6 S at 2.63 Å [PaS₆ octahedron]", "S": "2 Pa at 2.63 Å (180° apart) and 4 Cs at 3.72 Å"}, "lowest_mixture_of_other_formulas": [{"formula": "Cs4Pa3S10", "space_group": "I4/mmm", "share_of_atoms": 0.68, "formation_energy_eV_per_atom": -1.73, "structure_is_from": "Alexandria"}, {"formula": "CsPa2S5", "space_group": "I4/mcm", "share_of_atoms": 0.32, "formation_energy_eV_per_atom": -1.886, "structure_is_by_analogy": true}], "energy_above_that_mixture_meV_per_atom": -66}, "notes_on_the_results": {"notes": ["Through its 6 S, Pa shares corners with 6 Pa (Pa–S–Pa 180°). That count leaves out Cs.", "The relaxed crystal is itself among the listed phases, one from Alexandria.", "No moments survive from a start with parallel spins.", "The band gap is direct, at R."]}, "run_times": {"relaxation_and_ground_state": ["The learned potential PET-MAD, first guess at the structure, which DFT may not use (5 atoms): 14 s on 4 vCPUs (Intel Xeon).", "r²SCAN+rVV10 single point, 3 runs (5 atoms): from 3 s (54 k-points) to 9 s (54 k-points, spin-polarised) on 4 vCPUs (AMD EPYC), summing to 16 s.", "r²SCAN+rVV10 relaxation (5 atoms, 54 k-points, 4 steps): 11 s on 4 vCPUs (AMD EPYC).", "r²SCAN+rVV10 single point with band energies, 2 runs (5 atoms, 54 k-points): 8 s (bands at 9 k-points) and 9 s (bands at 36 k-points) on 4 vCPUs (AMD EPYC).", "r²SCAN+rVV10+SOC single point with band energies (5 atoms, 54 k-points, bands at 6 k-points): 5 s on 4 vCPUs (AMD EPYC).", "r²SCAN+rVV10+SOC single point with band energies (5 atoms, 54 k-points, with a search for the band edges over many further k-points): 4 s on 16 vCPUs (AMD EPYC).", "Together these used 5.3 vCPU-minutes."]}}